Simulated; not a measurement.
{"formula": "Na2AgICl6", "space_group": "P1", "property": "effective masses", "method": {"name": "r²SCAN+rVV10 without spin–orbit coupling or phonons, as the bare bands' conductivity masses, averaged over each edge's carriers at 300 K", "program": "The DFT code and BoltzTraP2 26.3.1", "known_error": "In our tests against HSE06 with spin–orbit coupling, r²SCAN's mean masses were 8% off for the electrons of 12 semiconductors and 13% off for the holes of nine, which were mostly too light."}, "notes": ["A carrier's mass is the harmonic mean over directions.", "The distance to the next band is the least at one k-point, among the states within 0.1 eV of the edge.", "Spin–orbit coupling on its heavy atoms can change the masses markedly.", "Coordinates of k are in the reciprocal axes of the conventional cell.", "The remaining notes are on the crystal's structure and ground state.", "r²SCAN+rVV10 puts Cu's and Ag's filled d levels too high, so such a compound's gap is typically 1 to 2 eV too narrow, and can close."], "caution": "The crystal's structure or ground state is in some doubt; see the notes after the results.", "values": {"electron_mass_mₑ": 0.89, "electron_masses_by_direction_mₑ": {"at 4° from [011]": 0.33, "at 11° from [01−1]": 3.0, "at 6° from the normal to the bc plane": 30}, "electron_density_of_states_mass_mₑ": 2.8, "effective_density_of_conduction_states_at_300_K_per_cm3": 1.2e+20, "conduction_bottom_at": "Γ", "distance_to_the_next_conduction_band_eV": 0.46, "hole_mass_mₑ": 1.4, "hole_masses_by_direction_mₑ": {"at 9° from [011]": 0.62, "at 11° from the normal to the bc plane": 3.0, "at 7° from [01−1]": 5.2}, "hole_density_of_states_mass_mₑ": 3.7, "effective_density_of_valence_states_at_300_K_per_cm3": 1.8e+20, "valence_top_at": "near k = (−0.28, 0.05, 0.01)", "distance_to_the_next_valence_band_eV": 0.7}, "structure": {"cell": {"a": 6.89, "b": 6.647, "c": 7.404, "alpha": 84.75, "beta": 66.13, "gamma": 62.72}, "sites": [["Na", "1a", 0, 0, 0], ["Na", "1a", 0.0927, 0.4712, 0.4707], ["Ag", "1a", 0.4536, 0.7733, 0.42], ["I", "1a", 0.4459, 0.272, 0.9182], ["Cl", "1a", 0.0646, 0.8063, 0.6605], ["Cl", "1a", 0.2213, 0.0992, 0.2009], ["Cl", "1a", 0.3333, 0.127, 0.6869], ["Cl", "1a", 0.5497, 0.4091, 0.1684], ["Cl", "1a", 0.6641, 0.437, 0.6484], ["Cl", "1a", 0.8607, 0.7277, 0.2423]], "relaxed_in": "r²SCAN+rVV10", "starting_structure": "a calculated one from the Alexandria database"}, "ground_state": {"method": "r²SCAN+rVV10", "program": "dft", "energy_above_hull_meV_per_atom": 70, "magnetic_order": "none"}, "notes_on_the_results": {"notes": ["The remaining notes are on the crystal's structure and ground state.", "The crystal's relaxation moved far from the starting structure."]}, "run_times": {"this_property": ["r²SCAN+rVV10 single point with band energies, 5 runs (10 atoms, 48 k-points): from 14 s (bands at 106 k-points) to 25 s (bands at 320 k-points) on 16 vCPUs (Intel Xeon), summing to 1.7 min.", "r²SCAN+rVV10 single point with band energies (10 atoms, 48 k-points, bands at 1 k-point): 23 s on 4 vCPUs (Intel Xeon).", "BoltzTraP2, band interpolation and Boltzmann transport (10 atoms, 2 bands, 621 irreducible k-points): 9 s on 4 vCPUs (Intel Xeon).", "Together these used 29 vCPU-minutes."]}}